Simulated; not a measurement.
{"formula": "ZrIrGa", "space_group": "P-62m", "property": "optical response and colour of a metal", "method": {"name": "r²SCAN", "program": "dft", "known_error": "In our tests on 21 metals, its reflectance near 633 nm missed the measured one by 4 percentage points in the median, but by 19 to 28 in copper, TiN and AuAl₂, and in an earlier test by 38 in VN."}, "notes": ["The spectrum is that of independent particles, without local fields or spin–orbit coupling. The free electrons' damping isn't calculated, but taken as 0.1 eV. The transitions between bands are smeared by 0.1 eV, and their lifetimes, which would smooth peaks and dips, are left out.", "A reflectance is a flat surface's at normal incidence, and the colour is that of its mirror reflection in daylight. They and ε are means over polarisations. The film is free-standing and has that mean ε, and the sunlight is AM1.5G. The sphere is far smaller than the wavelength, and a value for a range is a mean over photon energy.", "The lowest plasmon is taken as the first energy at which ε₁ rises through zero with an ε₂ under 2, or under 5 if that zero is sharp. The strongest peak of energy loss can lie far higher. Over 8 eV ε₁ often grazes zero, so the plasmon can be many eV wide, and another zero could have counted. Its energy hasn't been tested against measurement."], "structure": {"cell": {"a": 7.205, "c": 3.435}, "sites": [["Zr", "3f", 0.3968, 0, 0], ["Ir", "1a", 0, 0, 0], ["Ir", "2d", "1/3", "2/3", 0.5], ["Ga", "3g", 0.7326, 0, 0.5]], "relaxed_in": "r²SCAN", "starting_structure": "a calculated one from the Alexandria database"}, "values": {"unscreened_plasma_energy_of_free_electrons_eV": 3.52, "least_unscreened_plasma_energy_over_polarisations_eV": 2.48, "polarisation_of_plasmon_and_onset": "along c", "lowest_plasmon_eV": 17.28, "interband_onset_eV": null, "reflectance_percent": {"450 nm": 52, "550 nm": 51, "633 nm": 46, "650 nm": 45}, "permittivity_at_633_nm": {"ε1": 17, "ε2": 16}, "interband_ε2": {"0.5 eV": 80, "0.75 eV": 36, "1 eV": 19, "1.25 eV": 12, "1.5 eV": 8.8, "2 eV": 17, "3 eV": 18, "5 eV": 13}, "colour_CIELAB": {"L*": 77, "a*": -4, "b*": -2, "C*": 4}, "sunlight_absorbed_by_an_opaque_piece_percent": 48, "daylight_through_a_10_nm_film_percent": 19, "width_of_hyperbolic_range_eV": 0.0, "absorption_of_a_small_sphere_in_water_um2_per_um3": {"400 to 700 nm": 9.3, "700 to 1350 nm": 6.7}, "mean_interband_ε2_from_800_to_2500_nm": 27}, "ground_state": {"method": "r²SCAN", "program": "dft", "energy_above_hull_meV_per_atom": 0, "magnetic_order": "none"}, "notes_on_the_results": {"notes": ["The free electrons' plasma energy is 3.52 eV (2.5 across c and 5.0 along c). The plasmon is given for light polarised along c, where the crystal conducts best. That polarisation's ε₁ first rises through zero at 1.49 eV, but with an ε₂ of 6.4 that is too damped to count as a plasmon. The lowest zero that is sharp, or has little loss, is the plasmon at 17.28 eV.", "Up to 8 eV, the mean ε₂ of the transitions between bands has a local peak of 27 at 2.6 eV. For light polarised along c, the ε₂ of the transitions between bands is already over 1 at 0.3 eV, the lowest energy that is looked at, so no onset is given. A clear window, in which it stays under 1 just above the plasmon, is looked for only where the plasmon lies under 5 eV.", "At 633 nm, depending on the polarisation, it reflects 48% across c and 44% along c, a contrast of 4 points.", "Between 0.5 and 5 eV, a small sphere of it in water absorbs with its most prominent peak at 1.44 eV, where its cross-section for each volume is 11 μm² per μm³ and ε is −2.5 + 7.0i for the polarisation that absorbs most. By 5 eV that cross-section has risen further, to 40. The sphere's plasmon needs ε₁ near −3.5 and a small ε₂.", "From 4.03 eV to 4.64 eV, ε₁ is negative for one polarisation and positive for another, and that is the widest of several such stretches. But to count as hyperbolic it has to be larger in size than ε₂ in both, and no such range is 0.05 eV wide. Within that stretch it comes nearest at 4.40 eV, where ε is 2.5 + 14i across c and −3.2 + 14i along c."]}, "run_times": {"this_property": ["r²SCAN single point with independent-particle optics (9 atoms, 468 k-points, 77 empty bands, k·p interpolation between the k-points): 92 min on 4 vCPUs (AMD EPYC)."]}}